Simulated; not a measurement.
{"formula": "CrTi3S6", "space_group": "R-3", "property": "surface energy and work function", "of": {"face": "(1 0 -1 0)", "termination": "CrTi3S6, with CrTi3S6 at 1.71 Å beneath it as cut"}, "method": {"name": "r²SCAN on a slab", "program": "dft", "known_error": "In our r²SCAN tests on four faces of Fe and Ni, work functions were 0.25 to 1.0 eV too low, and Fe's mean surface energy matched measurement; other magnets' are untested."}, "notes": ["The slab was started in the crystal's magnetic order, and no other was tried at the face.", "The surface stress is rough: in our test on one face of a metal, it went from 0.8 to 1.9 N/m with the mesh and the thickness.", "The moments are sizes, for each element's outermost atoms, however deep those lie. Each is within a sphere whose radius is about 0.4 of its atom's shortest bond, so a change in that bond at the face changes the value by that alone.", "The cut breaks 11.6 Ti–S (2.42 to 2.48 Å) and 3.9 Cr–S (2.44 Å) bonds per nm², for the two new faces together.", "The slab is bare and stoichiometric. A learned potential (PET-OMat) chose its cut and starting positions, from which r²SCAN relaxed it. A reconstruction may have been missed, and no other thickness was tried.", "The remaining notes are on the crystal's structure and ground state.", "Without a U, r²SCAN can turn an insulating sulfide or selenide with moments into a metal, as r²SCAN did GaV₄S₈ in our tests, though most such metals had no gap in HSE06 either.", "r²SCAN can give a metal moments that are too large, or that the real one lacks, and can choose the wrong order."], "values": {"surface_energy_J_per_m2": 0.83, "work_function_eV": 4.97, "tensile_surface_stress_averaged_over_directions_N_per_m": -0.3, "outer_atoms_move_out_from_slab_middle_A": {"S": {"least": 0.12, "greatest": 0.29}, "Cr": -0.31, "Ti": -0.43}, "moment_within_spheres_of_topmost_atoms_μB": {"Cr": 3.28}, "their_moment_within_spheres_in_the_crystal_μB": {"Cr": 3.04}}, "structure": {"cell": {"a": 5.916, "c": 17.529}, "sites": [["Cr", "3a", 0, 0, 0], ["Ti", "3b", 0, 0, 0.5], ["Ti", "6c", 0, 0, 0.172], ["S", "18f", 0.0029, 0.34, 0.751]], "relaxed_in": "r²SCAN", "starting_structure": "a calculated one from the Alexandria database", "slab": {"atoms": 120, "thickness_A": 10.2, "surface_cell": {"a": 5.92, "b": 35.06, "gamma": 90.0}}}, "ground_state": {"method": "r²SCAN", "program": "dft", "energy_above_hull_meV_per_atom": 2, "magnetic_order": "antiferromagnetic"}, "run_times": {"this_property": ["The learned potential PET-OMat, first guess at the structure, which DFT may not use (20 atoms): 10 s on 4 vCPUs (Intel Xeon).", "The learned potential PET-OMat, screening and relaxations of candidate slabs, 7 runs: from 7 s (at most 96 atoms) to 4.0 min (at most 96 atoms, 9 faces) on 16 vCPUs (AMD EPYC), summing to 10 min.", "r²SCAN relaxation in a fixed cell, 4 runs (spin-polarised, cell with vacuum): from 37 s (20 atoms, 49 k-points, 4 steps) to 20 min (120 atoms, 14 k-points, 5 steps) on 16 vCPUs (Intel Xeon), summing to 31 min.", "r²SCAN single point, 8 runs (spin-polarised): from 50 s (20 atoms, 100 k-points, cell with vacuum) to 9.6 min (120 atoms, 20 k-points, cell with vacuum) on 16 vCPUs (Intel Xeon), summing to 45 min.", "Together these used 23 vCPU-hours.", "These runs were for 4 cuts of its faces together."]}}